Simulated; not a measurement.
{"formula": "Ba2TaO4", "space_group": "I4/mmm", "property": "phonon-limited electrical resistivity", "method": {"name": "Harmonic phonons and their coupling to the electrons by linear response in r²SCAN, without spin–orbit coupling, and then the Boltzmann equation, whose result our own script scales to the converged plasma energy", "program": "dft", "known_error": "In our tests it gave 0.35 to 1.6 times the measured resistivities of 37 compounds, and typically 0.85 times."}, "notes": ["The mesh of phonons stands for a supercell 12 Å wide. The electrons' smearing of 0.4 eV, with which the phonons were calculated, can hide a weak charge-density wave. For the sums over the Fermi surface, the phonons and their coupling were interpolated onto a much denser mesh.", "The resistivity that is given without an axis is the inverse of the conductivity's mean over directions, the mean free path is a mean too, and the plasma energy a root mean square.", "Spin–orbit coupling is left out, which may matter with Ta.", "In our tests on 20 superconductors, λ in r²SCAN was typically 1.5 times the value inferred from experiment."], "caution": "Some of these results are doubtful; see the notes after them.", "structure": {"cell": {"a": 4.086, "c": 13.428}, "sites": [["Ba", "4e", 0, 0, 0.3507], ["Ta", "2a", 0, 0, 0], ["O", "4c", 0, 0.5, 0], ["O", "4e", 0, 0, 0.1507]], "relaxed_in": "r²SCAN", "starting_structure": "a calculated one from the Alexandria database"}, "values": {"resistivity_300K_microohm_cm": 34, "resistivity_by_axis_300K_microohm_cm": {"a": 27, "c": 68}, "resistivity_rise_300K_percent_per_K": 0.43, "resistivity_77K_microohm_cm": 3.7, "resistivity_of_8nm_wire_along_best_of_three_axes_300K_microohm_cm": 43, "current_weighted_mean_free_path_300K_nm": 7.1, "drude_lifetime_300K_fs": 12, "electronic_thermal_conductivity_by_wiedemann_franz_300K_W_per_m_K": 21, "plasma_energy_eV": 3.4, "plasma_energy_by_axis_eV": {"a": 3.8, "c": 2.4}, "root_mean_square_fermi_speed_1e6_m_per_s": 0.5, "states_of_both_spins_at_fermi_level_per_eV_per_atom": 0.28, "electron_phonon_coupling_lambda": 0.37, "transport_electron_phonon_coupling": 0.4, "phonon_energy_below_which_half_of_the_transport_coupling_lies_meV": 29, "phonon_energy_below_which_half_of_the_resistivity_at_77K_lies_meV": 13}, "ground_state": {"method": "r²SCAN", "program": "dft", "energy_above_hull_meV_per_atom": 37, "magnetic_order": "none"}, "notes_on_the_results": {"notes": ["In μΩ cm, the resistivity is 1207 times the transport coupling, λ_tr, over the square of the plasma energy in eV, times 0.85 for how fully 300 K excites the phonons, and times 0.97 for the rest: the current favours the states that scatter least, and the bands change within kT of the Fermi level. The rise with temperature and the value at 77 K are by Ziman's formula, which at 77 K lay 10 to 80% above the full Boltzmann equation in our tests.", "The wire is a square one along a, the best of three directions at right angles, whose walls scatter every electron diffusely. Wires in other directions may differ: in our two tests on cubic metals, they gave up to 7% more in NiAl, and about twice as much in ReO₃.", "The mean free path isn't scaled to the converged plasma energy, and its convergence with the mesh for the Fermi surface wasn't checked. With an eighth of the points on the mesh for the Fermi surface, the resistivity comes out within 1%, and the wire's differs by 1%. The full mesh's density of states is within 3% of the converged one. The phonons' own mesh wasn't refined. At q = (0.5, 0, 0.5) in the reciprocal axes of the cell that is given, where a distortion would double the primitive cell, the phonons are merely interpolated, so an instability there could be missed."]}, "run_times": {"this_property": ["r²SCAN single point, 2 runs (7 atoms): 6 s (100 k-points) and 15 s (800 k-points) on 4 vCPUs (AMD EPYC).", "r²SCAN relaxation (7 atoms, 400 k-points, 3 steps): 13 s on 4 vCPUs (AMD EPYC).", "r²SCAN DFPT electron–phonon coupling with its ground state, Boltzmann resistivity and Eliashberg equations (7 atoms, 432 k-points, 16-point q-mesh, 8,192-point fine k- and q-mesh): 35 min on 60 vCPUs (Intel Xeon).", "Together these used 35 vCPU-hours."]}}